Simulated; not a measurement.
{"formula": "RbK2Br3", "space_group": "P-3m1", "property": "effective masses", "method": {"name": "r²SCAN+rVV10 without spin–orbit coupling or phonons, as the bare bands' conductivity masses, averaged over each edge's carriers at 300 K", "program": "The DFT code and BoltzTraP2 26.3.1", "known_error": "We have no test on bands as narrow as its holes', whose masses depend strongly on the functional, and whose real carriers often hop as small polarons, while in our tests the electrons' masses of 12 semiconductors were 8% off HSE06's."}, "notes": ["A carrier's mass is the harmonic mean over directions.", "The distance to the next band is the least at one k-point, among the states within 0.1 eV of the edge.", "The remaining notes are on the crystal's structure and ground state.", "The gap of a halide in r²SCAN+rVV10 is typically 25 to 35% too narrow, by our tests."], "structure": {"cell": {"a": 4.691, "c": 11.528}, "sites": [["Rb", "1a", 0, 0, 0], ["K", "2d", "1/3", "2/3", 0.339], ["Br", "1b", 0, 0, 0.5], ["Br", "2d", "1/3", "2/3", 0.8218]], "relaxed_in": "r²SCAN+rVV10", "starting_structure": "a calculated one from the Open Quantum Materials Database"}, "values": {"electron_mass_mₑ": 0.39, "electron_density_of_states_mass_mₑ": 0.38, "effective_density_of_conduction_states_at_300_K_per_cm3": 5.9e+18, "conduction_bottom_at": "Γ", "distance_to_the_next_conduction_band_eV": 1.33, "hole_mass_mₑ": 3.3, "hole_masses_by_direction_mₑ": {"in the ab plane": 3.1, "along c": 3.6}, "hole_density_of_states_mass_mₑ": 5.3, "effective_density_of_valence_states_at_300_K_per_cm3": 3.1e+20, "valence_top_at": "Γ", "distance_to_the_next_valence_band_eV": 0.0}, "ground_state": {"method": "r²SCAN+rVV10", "program": "dft", "energy_above_hull_meV_per_atom": 3, "magnetic_order": "none"}, "run_times": {"this_property": ["r²SCAN+rVV10 single point with band energies, 3 runs (6 atoms, 50 k-points): from 6 s (bands at 47 k-points) to 11 s (bands at 102 k-points) on 4 vCPUs (Intel Xeon), summing to 26 s.", "r²SCAN+rVV10 single point with band energies, 3 runs (6 atoms, 50 k-points): from 4 s to 12 s (both of those: bands at 320 k-points) on 16 vCPUs (Intel Xeon), summing to 25 s.", "BoltzTraP2, band interpolation and Boltzmann transport (6 atoms, 9 bands, 306 irreducible k-points): 11 s on 4 vCPUs (Intel Xeon).", "Together these used 9.1 vCPU-minutes."]}}